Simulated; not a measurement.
{"formula": "Zr6RuIr", "space_group": "I4/mmm", "property": "Bader charges", "method": {"name": "r²SCAN, with Bader's analysis of the density", "program": "our DFT code", "known_error": "In our tests on over 100 crystals, our DFT code's and VASP's mean charges of an element differed by 0.01 e in the median, and by about 0.3 e at most, in perchlorates, where our DFT code's match a calculation with all the electrons."}, "notes": ["Sites are numbered by element in the order of the structure's list, and are given only where an element's atoms differ by 0.05 e or more.", "A Bader charge is not an oxidation state: in a salt it's usually smaller, and in an alloy it also counts how the atoms share the space.", "Our own script averages the atoms' charges, and gives any maximum of the density on a bond between two like atoms of a non-metal or metalloid to those atoms.", "Electrons between the atoms, as in an electride, count as an atom's unless the density has a maximum there.", "The values leave out spin–orbit coupling."], "structure": {"cell": {"a": 4.651, "c": 14.941}, "sites": [["Zr", "4e", 0, 0, 0.249], ["Zr", "8g", 0, 0.5, 0.1089], ["Ru", "2a", 0, 0, 0], ["Ir", "2b", 0, 0, 0.5]], "relaxed_in": "r²SCAN", "starting_structure": "a calculated one from the Alexandria database"}, "values": {"mean_charges_e": {"Zr": 0.62, "Ru": -1.55, "Ir": -2.14}, "charges_of_unlike_sites_e": {"Zr1": -0.03, "Zr2": 0.94}, "mean_basin_volumes_Å3": {"Zr": 18.9, "Ru": 22.7, "Ir": 25.7}}, "ground_state": {"method": "r²SCAN", "program": "our DFT code", "energy_above_hull_meV_per_atom": 73, "magnetic_order": "none"}, "run_times": {"this_property": ["Our DFT code, r²SCAN single point with Bader charges (8 atoms, 576 k-points): 35 s on 4 vCPUs (AMD EPYC)."]}}